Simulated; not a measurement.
{"formula": "Ba2MnSnO6", "space_group": "Fm-3m", "property": "effective masses", "method": {"name": "r²SCAN+U without spin–orbit coupling or phonons, as the bare bands' conductivity masses, averaged over each edge's carriers at 300 K", "program": "The DFT code and BoltzTraP2 26.3.1", "known_error": "We have no test on magnets, whose masses depend strongly on the functional and the U."}, "notes": ["The distance to the next band is the least at one k-point, among the states within 0.1 eV of the edge.", "The masses are averaged over magnetic domains.", "The moments are held in their order, which a real crystal may have lost at 300 K. Another order, even of nearly the same energy, can halve or double a heavy mass.", "These masses can depend strongly on the U, and with the same U two codes differed by a quarter in one of our tests. Real carriers in such a crystal may hop as small polarons, which are left out.", "The remaining notes are on the crystal's structure and ground state.", "In our tests on oxides, the gap in r²SCAN with a U missed measured ones by 0.5 eV on average, and was about as often too wide as too narrow.", "r²SCAN+U can choose the wrong magnetic order, or give one to a crystal that really has none."], "caution": "Some of these results are doubtful; see the notes after them.", "values": {"electron_mass_mₑ": 0.45, "electron_density_of_states_mass_mₑ": 0.44, "effective_density_of_conduction_states_at_300_K_per_cm3": 7.3e+18, "distance_to_the_next_conduction_band_of_its_spin_eV": 0.74, "hole_mass_mₑ": 1.9, "hole_density_of_states_mass_mₑ": 4.1, "effective_density_of_valence_states_at_300_K_per_cm3": 2.1e+20, "distance_to_the_next_valence_band_of_its_spin_eV": 0.0}, "structure": {"cell": {"a": 8.035}, "sites": [["Ba", "8c", 0.25, 0.25, 0.25], ["Mn", "4a", 0, 0, 0], ["Sn", "4b", 0.5, 0.5, 0.5], ["O", "24e", 0.2418, 0, 0]], "relaxed_in": "r²SCAN+U (U = 1.7 eV on Mn)", "starting_structure": "a calculated one from the Alexandria database"}, "ground_state": {"method": "r²SCAN+U", "program": "dft", "energy_above_hull_meV_per_atom": 71, "magnetic_order": "antiferromagnetic"}, "notes_on_the_results": {"notes": ["The gap of these bands, 0.63 eV, is well under HSE06's, 1.59, but HSE06 can overstate the gaps of such compounds, so either may be the nearer.", "The magnetic cell is twice as large as the crystal's primitive cell. That folds the bands, so the next band can be the same one, brought from another wavevector."]}, "run_times": {"this_property": ["r²SCAN+U single point with band energies, 6 runs (20 atoms, 216 k-points, spin-polarised): from 15 s (bands at 25 k-points) to 59 s (bands at 320 k-points) on 16 vCPUs (AMD EPYC), summing to 3.7 min.", "BoltzTraP2, band interpolation and Boltzmann transport (20 atoms, 16 bands, 421 irreducible k-points): 17 s on 4 vCPUs (AMD EPYC).", "Together these used 61 vCPU-minutes."]}}